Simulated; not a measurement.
{"reaction": "[MoO₂(HPO₄)(OH)(H₂O)₂]⁻ + H₃PO₄ ⇌ [MoO₂(H₂PO₄)₂(OH)(H₂O)]⁻ + H₂O", "what": "Exchange of hydroxide, oxide or water for H₃PO₄, to give Mo(VI) with 2 × phosphate, at a net charge of −1", "ligand": {"name": "phosphate", "as_a_neutral_molecule": "H₃PO₄", "SMILES_without_its_movable_protons,_and_with_its_donors_numbered": "[O-:1]P([O-:2])([O-:3])=[O:4]"}, "about": "An equilibrium in water at 25 °C and infinite dilution, of the sort that decides what wet etches, cleans and polishes dissolve and keep in solution. A complex here has one central atom, and is given in its lowest form found, with whatever number of bound waters that has. Ions and ligands are crossed to fill series, so many of these species would really precipitate, polymerise or react further, or form too slowly to be seen, and none of that is considered.", "series": ["Exchange of hydroxide, oxide or water for H₃PO₄, to give M(VI) with 2 × phosphate, at a net charge of −1", "Exchange of hydroxide, oxide or water for L, with a charge of 0, to give Mo(VI) with 2 × L, at a net charge of −1", "Exchange of hydroxide, oxide or water for H₃PO₄, to give Mo(VI) with n × phosphate, at a net charge of −1", "Exchange of hydroxide, oxide or water for H₃PO₄, to give Mo(VI) with 2 × phosphate, at a net charge of q"], "method": {"solvent": "There are two models of the water, both inside a continuum. The fuller one gives each solute 12 explicit outer waters, beyond any that are bound to its centre. The other has no outer waters. The continuum has no hydrogen bonds, and hydrates small or highly charged ions too weakly, so without outer waters a reaction that neutralises charge is often too favourable by many powers of ten.", "structures": "The learned potential OrbMol-v2, with a cheap continuum and corrections from DFT, searched the number of bound waters, the donors, the protons' places, the shape and the conformation. The lowest forms were then relaxed in B3LYP-D4 by PySCF, in C-PCM water with SMD's radii, with def2-SVP on H to F, def2-TZVP on heavier atoms (less the main groups' f functions), and diffuse functions on N, chalcogens and halogens. They were ranked by their free energy in ωB97M-V, the main method, less 8 kJ/mol for each bound water, which is our estimate of its gain from outer waters. The lowest was given outer waters, as were any close second and any likely form with one or two more bound waters, which may last only among outer ones. The lowest of those was then taken, by that method and the potential's vibrations, or by DFT's own where those were in doubt. It's used in every method. The model with no outer waters uses the form from which that cluster was begun, which needn't be its own lowest. Except under its clusters, a species is described below as it is with no outer waters.", "outer_waters": "The learned potential searched about 250 arrangements of the outer waters on that form, and B3LYP-D4 relaxed the whole of the likeliest cluster in which the solute keeps its protons and ligands. Its vibrations are from one-sided differences of DFT's forces, less the potential's estimate of their anharmonic error. A solute X has the chemical potential of X(H₂O)₁₂, less that of (H₂O)₁₂ at a twelfth of the liquid's concentration. One minimum so stands for the liquid's many arrangements. Bound waters may come off as it relaxes, which leaves more than 12 outer ones, and those further ones are subtracted at water's own chemical potential. The solute's conformation isn't searched again among the waters, so it may keep an inner hydrogen bond that they would really open. A free ligand, or an ion with only water's ligands, usually has the mean of two or three independent searches. Any CCSD(T) value with outer waters is ωB97M-V's, plus what CCSD(T) changes in the reaction without them, in which each proton is for this counted as H₃O⁺ less H₂O. There is none if a species has another form among the waters.", "free_energies": "All methods share the terms for nuclear motion: a rigid rotor with B3LYP-D4's unscaled harmonic vibrations, from differences of its forces, with Grimme's free-rotor entropy for modes under about 100 cm⁻¹. Small imaginary wavenumbers, which waters' nearly free turns often give, count as real. The terms include the spin's multiplicity and the symmetry number, which for a complex and its clusters is that of its donors on the nearest ideal polyhedron, halved if it's chiral and its ligand isn't. A linear complex has the whole molecule's, if that is larger. Other forms, conformers and orbital degeneracy aren't counted. Solutes are at 1 mol/L, and water is the pure liquid.", "stand_ins": "So it searched again, with a closed-shell element standing in for the centre, for the forms and outer waters of [MoO₂(HPO₄)(OH)(H₂O)₂]⁻, and for the forms and outer waters of [MoO₂(H₂PO₄)₂(OH)(H₂O)]⁻. DFT relaxed both results with the real element, and the second was taken if it was clearly lower or a new form.", "energies": "Final energies are single points by PySCF, in the def2-TZVPD basis with density fitting, in SMD's continuum of water at 25 °C, with SMD18's radii for Br and I and at least 2 Å for each metal. Elements past Kr have def2's scalar-relativistic core potentials, and there is no other relativity, no spin–orbit coupling and no counterpoise correction. The second continuum is C-PCM, with 1.2 times the van der Waals radii (1.32 Å for H, and at least 2.4 Å for metals) and no surface tensions. The values in a vacuum are on the same structures. There most ions with two or more negative charges don't bind their last electrons, which only the basis holds in. CCSD(T) is a composite estimate of its basis limit in a vacuum, with ωB97M-V's solvation energy added: Hartree–Fock in quadruple zeta, MP2's correlation extrapolated from triple and quadruple zeta (both by PySCF), and Psi4's DLPNO-CCSD(T) less its local MP2 in triple zeta, with its normal cut-offs, but for a tight one on pairs and looser ones on triples. The bases are jun-cc-pV(n+d)Z for H, B to F and Al to Cl, cc-pwCVnZ for the d block, and aug-cc-pwCVnZ less its highest diffuse shell for the heavier p block, with core potentials from Cu on. The d block's outer cores and the heavier p block's d shells are correlated, and other cores are frozen. On 14 small reactions of ours, the local approximation was 0.014 eV (0.6% of their mean size) from canonical CCSD(T) on average, and at most 0.04 eV (3%), and bound every complex a little too weakly. The local approximation can err more for a metal's oxo ions than for other species. On seven such reactions it was within 0.04 eV of canonical CCSD(T) for four, and off by 1.0, 2.2 and 2.3 powers of ten for the rest, the last being for HMnO₄'s pKa with no outer waters, which it puts at −2.0 against the canonical −4.3 (about 50% off).", "water": "With outer waters, a water molecule's chemical potential is the step from (H₂O)₁₂ to (H₂O)₁₃, by the means of about 16 searches of each. Without them, it's that of one molecule in the continuum, at 55.34 mol/L.", "properties": "Charges, spins and Wiberg's bond orders are of ωB97M-V's orbitals in SMD, in intrinsic atomic orbitals that are built on the free atoms' Hartree–Fock orbitals. The frontier levels are that calculation's too, where the lowest empty one is often a diffuse state, and the dipole is about the centre of mass.", "tests": "Of 464 species that were searched again with twice the starts, 13 came out over 14 kJ/mol lower with outer waters, which is 2.5 powers of ten in a constant, and 13 as much higher. The largest fall was 25 kJ/mol. Of 925 searches of outer waters on ions that had several, 1 ended over 25 kJ/mol above their middle one, or the lower of two. Such a stray is left out, but wouldn't be noticed in a complex with a ligand, which nearly always has only one. In 189 reactions with no outer waters, ωB97M-V/def2-QZVPPD was 2.9 kJ/mol from the main method on average (4.2% of their free energies' mean size). In 189 reactions with no outer waters, ωB97M-V by Psi4 was 0.9 kJ/mol from the main method on average (1.3% of their free energies' mean size).", "runs": "The runs below include those on rival forms, whose warnings needn't apply to the forms that are used."}, "results": [{"model": "with 12 outer waters", "equation": "[MoO₂(HPO₄)(OH)(H₂O)₂]⁻ + H₃PO₄ ⇌ [MoO₂(H₂PO₄)₂(OH)(H₂O)]⁻ + H₂O", "known_error": "We found too few measured constants of this sort to check it. As a rough guide, this is the check of our binding constants. Against 553 binding constants that were measured, or follow from measured constants, ωB97M-V's values with 12 outer waters were 2.5 powers of ten off on average (50% of their mean size), with a mean error of +1.8.", "scatter": "Independent searches of one solute's outer waters scatter by about 6 kJ/mol, which here is a standard deviation of about 1.5 in the value.", "log₁₀ K of exchange": {"ωB97M-V": 0.0, "PBE0-D3(BJ)": -2.1, "r²SCAN-D4": -3.4, "CCSD(T)": 1.3}, "agreement": "The 4 methods differ in sign, and span 4.7. They share the structures and the model of the water, whose errors aren't in that spread."}, {"model": "with no outer waters", "equation": "[MoO₂(HPO₄)(OH)(H₂O)₂]⁻ + H₃PO₄ ⇌ [MoO₂(H₂PO₄)₂(OH)(H₂O)]⁻ + H₂O", "known_error": "We found too few measured constants of this sort to check it. As a rough guide, this is the check of our binding constants. Against 553 binding constants that were measured, or follow from measured constants, ωB97M-V's values with no outer waters were 9.3 powers of ten off on average (185% of their mean size), with a mean error of +9.3.", "log₁₀ K of exchange": {"ωB97M-V": 5.7, "PBE0-D3(BJ)": 5.4, "r²SCAN-D4": 4.5, "LC-ωPBE-D3(BJ)": 6.5, "CCSD(T)": 6.9}, "agreement": "The 5 methods agree in sign, and span 2.4, or 42% of ωB97M-V's value. They share the structures and the model of the water, whose errors aren't in that spread.", "in_another_continuum": {"ωB97M-V in C-PCM": 6.6}}], "free_energy's_parts_kJ_per_mol": {"ωB97M-V energy in a vacuum": -62.6, "ωB97M-V SMD solvation": 14.1, "B3LYP-D4 nuclear motion, with spin and symmetry": 16.1, "total with no outer waters": -32.4, "ωB97M-V change to the model with outer waters": 32.2, "total with 12 outer waters": -0.2}, "species": [{"species": "[MoO₂(HPO₄)(OH)(H₂O)₂]⁻", "spin": "singlet", "coordination_number": 6, "shape": "distorted octahedral", "opposite_each_other": ["H₂O and O", "H₂O and O", "OH and phosphoryl O of HPO₄"], "bonds_to_the_centre": [{"donor": "phosphoryl O of HPO₄", "B3LYP-D4_lengths_Å": [1.965], "ωB97M-V_bond_orders": [0.6]}, {"donor": "O", "B3LYP-D4_lengths_Å": [1.704, 1.705], "ωB97M-V_bond_orders": [1.74, 1.72]}, {"donor": "OH", "B3LYP-D4_lengths_Å": [1.92], "ωB97M-V_bond_orders": [0.76]}, {"donor": "H₂O", "B3LYP-D4_lengths_Å": [2.358, 2.378], "ωB97M-V_bond_orders": [0.19, 0.18]}], "ωB97M-V_charges_e": {"Mo": 1.88, "HPO₄": -1.35, "O, on average": -0.61, "H₂O, on average": 0.05, "OH": -0.41}, "the_ligands'_movable_protons_are_on": {"phosphoryl O": 1}, "most_positive_proton": {"on": "O", "ωB97M-V_charge_e": 0.431, "B3LYP-D4_bond_length_Å": 0.972}, "ωB97M-V_levels_eV": {"highest filled": -10.163, "lowest empty": 0.17}, "ωB97M-V_dipole_D": 7.53, "ωB97M-V_SMD_solvation_energy_kJ_per_mol": -308.9, "CCSD_T1_diagnostic": 0.021, "B3LYP-D4_zero_point_energy_kJ_per_mol": 256.9, "symmetry_number": 1, "searched": {"relaxations by the learned potential": 1320, "constitutions ranked by DFT": 130, "forms that DFT began to relax": 30}, "other_forms": [{"form": "[MoO₂(HPO₄)(OH)(H₂O)]⁻", "spin": "singlet", "shape": "octahedral", "donors": {"phosphoryl O of HPO₄": 2, "H₂O": 1, "O": 2, "OH": 1}, "the_ligands'_movable_protons_are_on": {"phosphoryl O": 1}, "free_energy_above_it_with_no_outer_waters_kJ_per_mol": {"ωB97M-V": -8.2, "PBE0-D3(BJ)": -4.5, "r²SCAN-D4": -0.8, "LC-ωPBE-D3(BJ)": -7.5}}, {"form": "[MoO₂(HPO₄)(OH)]⁻", "spin": "singlet", "shape": "trigonal bipyramidal", "donors": {"phosphoryl O of HPO₄": 2, "O": 2, "OH": 1}, "the_ligands'_movable_protons_are_on": {"phosphoryl O": 1}, "free_energy_above_it_with_no_outer_waters_kJ_per_mol": {"ωB97M-V": -15.4, "PBE0-D3(BJ)": -17.5, "r²SCAN-D4": -7.4, "LC-ωPBE-D3(BJ)": -18.5}}], "forms_compared_with_outer_waters": {"about": "Each is from its own search, and as DFT left it. Their free energies are by ωB97M-V and the learned potential's vibrations, and are unsure by about 10 kJ/mol. ", "forms": [{"form": "[MoO₂(HPO₄)(OH)(H₂O)₂]⁻", "spin": "singlet", "shape": "octahedral", "donors": {"phosphoryl O of HPO₄": 1, "O": 2, "H₂O": 2, "OH": 1}, "the_ligands'_movable_protons_are_on": {"phosphoryl O": 1}, "free_energy_kJ_per_mol": 0}, {"form": "[MoO₂(HPO₄)(OH)(H₂O)]⁻", "spin": "singlet", "shape": "octahedral", "donors": {"phosphoryl O of HPO₄": 2, "H₂O": 1, "O": 2, "OH": 1}, "the_ligands'_movable_protons_are_on": {"phosphoryl O": 1}, "free_energy_kJ_per_mol": 14}]}, "its_clusters_with_outer_waters": [{"hydrogen_bonds_given_to_the_outer_waters": 4, "hydrogen_bonds_taken_from_them": 9, "ωB97M-V_charge_on_them_e": -0.08, "B3LYP-D4_bonds_to_the_centre_Å": {"phosphoryl O of HPO₄": [1.962], "O": [1.709, 1.718], "OH": [1.89], "H₂O": [2.33, 2.385]}, "ωB97M-V_chemical_potential_less_that_with_no_outer_waters_kJ_per_mol": -19.9}]}, {"species": "H₃PO₄", "spin": "singlet", "the_ligands'_movable_protons_are_on": {"phosphoryl O": 3}, "most_positive_proton": {"on": "O", "ωB97M-V_charge_e": 0.447, "B3LYP-D4_bond_length_Å": 0.974}, "ωB97M-V_most_negative_donor's_charge_e": -1.07, "ωB97M-V_levels_eV": {"highest filled": -11.411, "lowest empty": 0.732}, "ωB97M-V_dipole_D": 5.22, "ωB97M-V_SMD_solvation_energy_kJ_per_mol": -77.8, "CCSD_T1_diagnostic": 0.0125, "B3LYP-D4_zero_point_energy_kJ_per_mol": 125.3, "symmetry_number": 1, "searched": {"relaxations by the learned potential": 176, "constitutions ranked by DFT": 1, "forms that DFT began to relax": 5}, "its_clusters_with_outer_waters": [{"hydrogen_bonds_given_to_the_outer_waters": 3, "hydrogen_bonds_taken_from_them": 3, "ωB97M-V_charge_on_them_e": 0.23, "ωB97M-V_chemical_potential_less_that_with_no_outer_waters_kJ_per_mol": -22.8}, {"hydrogen_bonds_given_to_the_outer_waters": 3, "hydrogen_bonds_taken_from_them": 5, "ωB97M-V_charge_on_them_e": 0.2, "ωB97M-V_chemical_potential_less_that_with_no_outer_waters_kJ_per_mol": -31.6}, {"hydrogen_bonds_given_to_the_outer_waters": 3, "hydrogen_bonds_taken_from_them": 4, "ωB97M-V_charge_on_them_e": 0.23, "ωB97M-V_chemical_potential_less_that_with_no_outer_waters_kJ_per_mol": -32.0}]}, {"species": "[MoO₂(H₂PO₄)₂(OH)(H₂O)]⁻", "spin": "singlet", "coordination_number": 6, "shape": "distorted octahedral", "opposite_each_other": ["H₂O and O", "O and phosphoryl O of H₂PO₄", "OH and phosphoryl O of H₂PO₄"], "bonds_to_the_centre": [{"donor": "phosphoryl O of H₂PO₄", "B3LYP-D4_lengths_Å": [2.01, 2.215], "ωB97M-V_bond_orders": [0.48, 0.27]}, {"donor": "O", "B3LYP-D4_lengths_Å": [1.702, 1.702], "ωB97M-V_bond_orders": [1.74, 1.76]}, {"donor": "OH", "B3LYP-D4_lengths_Å": [1.921], "ωB97M-V_bond_orders": [0.77]}, {"donor": "H₂O", "B3LYP-D4_lengths_Å": [2.402], "ωB97M-V_bond_orders": [0.17]}], "ωB97M-V_charges_e": {"Mo": 1.88, "H₂PO₄, on average": -0.68, "O, on average": -0.59, "OH": -0.41, "H₂O": 0.08}, "the_ligands'_movable_protons_are_on": {"phosphoryl O": 4}, "most_positive_proton": {"on": "O", "ωB97M-V_charge_e": 0.443, "B3LYP-D4_bond_length_Å": 0.973}, "ωB97M-V_levels_eV": {"highest filled": -10.744, "lowest empty": -0.06}, "ωB97M-V_dipole_D": 19.94, "ωB97M-V_SMD_solvation_energy_kJ_per_mol": -341.7, "CCSD_T1_diagnostic": 0.0195, "B3LYP-D4_zero_point_energy_kJ_per_mol": 320.2, "symmetry_number": 0.5, "searched": {"relaxations by the learned potential": 616, "constitutions ranked by DFT": 64, "forms that DFT began to relax": 18}, "other_forms": [{"form": "[MoO₂(HPO₄)(H₂PO₄)(H₂O)]⁻", "spin": "singlet", "shape": "octahedral", "donors": {"phosphoryl O of HPO₄": 2, "phosphoryl O of H₂PO₄": 1, "O": 2, "H₂O": 1}, "the_ligands'_movable_protons_are_on": {"phosphoryl O": 3}, "free_energy_above_it_with_no_outer_waters_kJ_per_mol": {"ωB97M-V": -2.0, "PBE0-D3(BJ)": -6.0, "r²SCAN-D4": -2.1, "LC-ωPBE-D3(BJ)": -3.4}}, {"form": "[MoO₂(HPO₄)(H₃PO₄)(OH)]⁻", "spin": "singlet", "shape": "octahedral", "donors": {"phosphoryl O of HPO₄": 2, "phosphoryl O of H₃PO₄": 1, "O": 2, "OH": 1}, "the_ligands'_movable_protons_are_on": {"phosphoryl O": 4}, "free_energy_above_it_with_no_outer_waters_kJ_per_mol": {"ωB97M-V": -1.0, "PBE0-D3(BJ)": -0.9, "r²SCAN-D4": -6.0, "LC-ωPBE-D3(BJ)": 2.9}}], "B3LYP-D4_harmonic_wavenumbers_cm⁻¹": "30i 42 57 69 106 122 139 148 157 174 187 197 203 223 239 257 268 281 286 296 309 345 355 378 388 396 409 464 465 490 498 510 541 552 602 748 781 828 849 869 883 913 923 956 985 994 1007 1024 1086 1190 1206 1284 1592 2835 3581 3742 3744 3756 3764 3800", "B3LYP-D4_atoms_Å": "Mo 0.000 0.000 0.000; O 0.577 -1.921 -0.132; P 1.608 -2.903 0.468; O 1.283 -4.304 -0.230; O 1.284 -3.060 2.002; O 3.037 -2.588 0.257; O -1.517 -0.898 1.341; P -2.109 -2.244 1.676; O -3.418 -2.047 2.563; O -2.616 -2.808 0.259; O -1.259 -3.239 2.395; O 0.995 0.430 1.312; O -1.348 1.369 -0.003; O 0.834 0.570 -1.370; O -1.495 -1.025 -1.576; H 0.345 -4.562 -0.206; H 0.292 -3.145 2.209; H -4.060 -1.407 2.210; H -2.911 -3.735 0.253; H -2.017 1.272 0.696; H -2.157 -0.393 -1.902; H -2.008 -1.739 -1.144", "forms_compared_with_outer_waters": {"about": "Each is from its own search, and as DFT left it. Their free energies are by ωB97M-V and the learned potential's vibrations, and are unsure by about 10 kJ/mol. ", "forms": [{"form": "[MoO₂(H₂PO₄)₂(OH)(H₂O)]⁻", "spin": "singlet", "shape": "octahedral", "donors": {"phosphoryl O of H₂PO₄": 2, "O": 2, "OH": 1, "H₂O": 1}, "the_ligands'_movable_protons_are_on": {"phosphoryl O": 4}, "free_energy_kJ_per_mol": 0}, {"form": "[MoO₂(HPO₄)(H₂PO₄)(H₂O)]⁻", "spin": "singlet", "shape": "octahedral", "donors": {"phosphoryl O of HPO₄": 2, "phosphoryl O of H₂PO₄": 1, "O": 2, "H₂O": 1}, "the_ligands'_movable_protons_are_on": {"phosphoryl O": 3}, "free_energy_kJ_per_mol": 9}]}, "its_clusters_with_outer_waters": [{"hydrogen_bonds_given_to_the_outer_waters": 5, "hydrogen_bonds_taken_from_them": 6, "ωB97M-V_charge_on_them_e": 0.13, "B3LYP-D4_bonds_to_the_centre_Å": {"phosphoryl O of H₂PO₄": [2.039, 2.093], "O": [1.711, 1.712], "OH": [1.92], "H₂O": [2.341]}, "ωB97M-V_chemical_potential_less_that_with_no_outer_waters_kJ_per_mol": -25.5}], "the_first_cluster's_B3LYP-D4_atoms_Å": "Mo 0.000 0.000 0.000; O 0.887 -1.780 -0.449; P 1.775 -2.863 0.187; O 1.510 -4.178 -0.643; O 1.307 -3.131 1.672; O 3.236 -2.559 0.209; O -1.201 -1.268 1.154; P -2.035 -2.525 1.336; O -3.335 -2.112 2.119; O -2.586 -3.014 -0.068; O -1.287 -3.627 2.035; O 1.048 0.377 1.298; O -1.437 1.239 0.293; O 0.689 0.795 -1.350; O -1.459 -0.892 -1.599; H 0.577 -4.256 -1.017; H 0.340 -3.368 1.796; H -3.471 -1.107 2.130; H -1.933 -3.516 -0.654; H -2.157 0.986 0.924; H -1.819 -0.289 -2.296; H -2.191 -1.435 -1.263; O 0.388 -0.233 -4.032; H -0.504 0.171 -4.080; H 0.694 0.052 -3.148; O -2.049 1.089 4.313; H -1.169 0.637 4.202; H -1.841 2.031 4.405; O 5.800 -0.581 -2.364; H 5.515 -1.524 -2.273; H 6.739 -0.579 -2.125; O -2.174 0.853 -3.540; H -2.217 1.671 -2.976; H -3.033 0.779 -3.981; O -0.239 -2.935 -3.926; H -0.881 -3.035 -4.644; H -0.013 -1.970 -3.918; O 0.299 -0.221 4.008; H 0.063 -1.169 4.148; H 0.564 -0.142 3.070; O 4.760 -3.092 -1.998; H 4.207 -2.951 -1.190; H 5.387 -3.791 -1.756; O -2.190 2.870 -1.745; H -1.481 3.519 -1.869; H -1.909 2.325 -0.967; O 4.131 0.097 -0.170; H 3.769 -0.797 0.004; H 4.743 -0.042 -0.923; O -3.415 0.503 2.105; H -2.959 0.777 2.953; H -4.264 0.971 2.086; O -0.900 -4.225 -1.679; H -1.193 -5.108 -1.953; H -0.728 -3.713 -2.523; O -0.446 -2.836 4.556; H -0.812 -3.185 3.711; H -1.199 -2.817 5.166"}], "run_times": ["a search by a learned potential (OrbMol-v2, with a cheap continuum), with single points by B3LYP-D4 in C-PCM water in PySCF (20 atoms): 222 s on 16 vCPUs (AMD EPYC).", "relaxation of the likeliest forms by B3LYP-D4 in C-PCM water, in PySCF, 7 runs (11 to 19 atoms): 197 to 1,093 s each on 8 vCPUs (AMD EPYC, Intel Xeon).", "a search by a learned potential (OrbMol-v2, with a cheap continuum), with single points and forces by B3LYP-D4 in C-PCM water in PySCF, 3 runs (20 to 25 atoms): 291 to 645 s each on 16 vCPUs (AMD EPYC, Intel Xeon).", "a search by a learned potential (OrbMol-v2, with a cheap continuum and a closed-shell stand-in for the centre), with single points by B3LYP-D4 in C-PCM water in PySCF (20 atoms): 231 s on 16 vCPUs (AMD EPYC).", "a search by a learned potential (OrbMol-v2, with a cheap continuum and a closed-shell stand-in for the centre), with single points and forces by B3LYP-D4 in C-PCM water in PySCF, 3 runs (20 to 25 atoms): 181 to 1,243 s each on 16 vCPUs (AMD EPYC).", "a search by a learned potential (OrbMol-v2, with a cheap continuum), with single points by B3LYP-D4 in C-PCM water in PySCF, 2 runs (3 to 8 atoms): 18 to 64 s each on 8 vCPUs (AMD EPYC).", "relaxation of the likeliest forms by B3LYP-D4 in C-PCM water, in PySCF, 2 runs (3 to 8 atoms): 17 to 136 s each on 4 vCPUs (AMD EPYC).", "vibrations by B3LYP-D4 in C-PCM water, in PySCF, 2 runs (3 to 8 atoms): 5 to 113 s each on 4 vCPUs (AMD EPYC).", "def2-TZVPD single points in PySCF, in four functionals in SMD water, and in ωB97M-V also in C-PCM and a vacuum, 22 runs (3 to 17 atoms): 11 to 990 s each on 4 vCPUs (AMD EPYC, Intel Xeon).", "vibrations by B3LYP-D4 in C-PCM water, in PySCF, 6 runs (11 to 22 atoms): 181 to 1,077 s each on 16 vCPUs (AMD EPYC, Intel Xeon).", "a search for forms with more bound waters by a learned potential (OrbMol-v2, with a cheap continuum), with single points by B3LYP-D4 in C-PCM water in PySCF, 2 runs (20 to 25 atoms): 56 to 143 s each on 8 vCPUs (AMD EPYC, Intel Xeon).", "a search of outer waters by a learned potential (OrbMol-v2, with a cheap continuum), 7 runs (44 to 58 atoms): 655 to 1,240 s each on 32 vCPUs (AMD EPYC).", "relaxation with outer waters by B3LYP-D4 in C-PCM water, in PySCF, 7 runs (44 to 53 atoms): 554 to 1,868 s each on 16 vCPUs (AMD EPYC, Intel Xeon).", "a search of outer waters by a learned potential (OrbMol-v2, with a cheap continuum), with a closed-shell stand-in for the centre, 4 runs (50 to 58 atoms): 983 to 1,635 s each on 32 vCPUs (AMD EPYC, Intel Xeon).", "def2-TZVPD single points in PySCF, in three functionals in SMD water, 4 runs (50 to 58 atoms): 786 to 1,670 s each on 32 vCPUs (AMD EPYC, Intel Xeon).", "vibrations with outer waters by B3LYP-D4 in C-PCM water, in PySCF, 10 runs (44 to 58 atoms): 1,465 to 6,717 s each on 32 vCPUs (AMD EPYC, Intel Xeon).", "def2-TZVPD single points in PySCF, in three functionals in SMD water, 3 runs (44 atoms): 518 to 603 s each on 16 vCPUs (Intel Xeon).", "relaxation of the likeliest forms by B3LYP-D4 in C-PCM water, in PySCF (22 atoms): 903 s on 16 vCPUs (Intel Xeon).", "def2-TZVPD single points in PySCF, in four functionals in SMD water, and in ωB97M-V also in C-PCM and a vacuum, 6 runs (19 to 22 atoms): 534 to 1,265 s each on 8 vCPUs (AMD EPYC, Intel Xeon).", "relaxation with outer waters by B3LYP-D4 in C-PCM water, in PySCF, 4 runs (55 to 58 atoms): 1,266 to 2,975 s each on 32 vCPUs (AMD EPYC, Intel Xeon)."]}